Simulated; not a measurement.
{"formula": "Eu2VMoO6", "space_group": "P-1", "property": "orbital make-up of the electronic states", "method": {"name": "r²SCAN+U (U = 1 eV on V and 2.7 eV on Mo), with Löwdin's projections of the states", "program": "our DFT code", "known_error": "In our tests on eleven compounds of Cr to Ni, VASP's U, which acts on other orbitals than our DFT code's, gave the d states 1 to 9 points more of the valence edge, in one made the lowest empty state another band's, and moved the d states' centre up by up to 0.4 eV and the anion's p down by up to 0.6 in the five where those were compared, while another choice of orbitals often changes a share by 10 to 60% of itself."}, "notes": ["Our DFT code projects the states on free atoms' orbitals, made orthogonal by Löwdin's method, and our own script averages over energy, so counts and shares are approximate.", "A shell's centre is the mean energy of the middle 80% of its filled states, over all its element's atoms, and its marks are the means around their 10% and 90% points. Its count includes its share of the bonds, so a formally empty shell has one too.", "What a shell has below the lowest energy that is counted, as in the 2s bands of N, O and F, is left out, so its count can be short.", "Energies are from the Fermi level, and states are counted down to −12 eV. A shell may have gaps between its marks, so its centre is a mean and needn't be a level. Weight in a distant band can pull a mark far out, and the centre too.", "The U lowers the filled states of the shell that it acts on and raises the empty ones, so these figures depend on its size.", "Densities of states are of both spins, and are converged to about 5%, except beside narrow peaks and in dips. Those at the Fermi level are averaged over about 0.1 eV, so beside a steep edge they take in its tail.", "The rest of the states lies in shells that aren't named, such as most elements' outer s, or in no orbital, as between the atoms. Most metals' empty p shells aren't projected on, so their neighbours' counts and shares take in part of that weight.", "The d shell of Eu is wide enough to take in part of the neighbours' states, so its weight in the filled states and at the Fermi level can be too high.", "These states are calculated without spin–orbit coupling, which would split Eu 4f.", "The remaining notes are on the crystal's structure and ground state.", "r²SCAN can make the volume of a compound of divalent Eu 5% too small. It also binds trivalent Eu too weakly, by about 0.6 eV for each Eu atom beyond its usual error, in our test against measurement.", "r²SCAN+U can choose the wrong magnetic order, or give one to a crystal that really has none."], "caution": "The crystal's structure or ground state is in some doubt; see the notes after the results.", "structure": {"cell": {"a": 5.508, "b": 5.527, "c": 5.541, "alpha": 90.7, "beta": 118.69, "gamma": 119.62}, "sites": [["Eu", "2i", 0.4926, 0.7392, 0.2365], ["V", "1a", 0, 0, 0], ["Mo", "1g", 0, 0.5, 0.5], ["O", "2i", -0.0093, 0.2914, 0.1949], ["O", "2i", 0.08, 0.833, 0.3371], ["O", "2i", 0.5144, 0.7094, 0.8042]], "relaxed_in": "r²SCAN+U (U = 1 eV on V and 2.7 eV on Mo)", "starting_structure": "a calculated one from the Open Quantum Materials Database"}, "values": {"filled_shells": {"Eu 5d": {"electrons_per_atom": 1.0, "centre_eV": -4.88, "lower_mark_eV": -6.6, "upper_mark_eV": -2.5}, "Eu 4f": {"electrons_per_atom": 6.6, "centre_eV": -0.62, "lower_mark_eV": -1.0, "upper_mark_eV": -0.3}, "V 3d": {"electrons_per_atom": 3.1, "centre_eV": -3.0, "lower_mark_eV": -6.3, "upper_mark_eV": -0.4}, "Mo 4d": {"electrons_per_atom": 3.8, "centre_eV": -4.59, "lower_mark_eV": -6.9, "upper_mark_eV": -0.8}, "O 2p": {"electrons_per_atom": 4.9, "centre_eV": -4.56, "lower_mark_eV": -6.5, "upper_mark_eV": -2.8}}, "states_at_the_fermi_level_per_eV_per_atom": 0.94, "mean_states_per_eV_per_atom_in_ranges_from_the_fermi_level": {"−1.5 to 0 eV": 1.13, "−0.3 to 0 eV": 0.37, "0 to 0.3 eV": 0.35, "0 to 1.5 eV": 0.2}, "shares_at_the_fermi_level_percent": {"Eu 4f": 88, "V 3d": 5, "O 2p": 4, "Mo 4d": 1, "Eu 5d": 1, "the rest": 1}, "states_at_the_fermi_level_per_eV_per_atom_of_its_element": {"Eu 5d": 0.044, "Eu 4f": 4.16, "V 3d": 0.43, "Mo 4d": 0.092, "O 2p": 0.069}}, "ground_state": {"method": "r²SCAN+U", "program": "our DFT code", "energy_above_hull_meV_per_atom": 21, "magnetic_order": "antiferromagnetic"}, "notes_on_the_results": {"notes": ["Within 1.5 eV of the Fermi level the density of states, per eV and atom and averaged over about 0.1 eV, is highest (2.79) at −0.45 eV. It stays above half of that from −0.58 to −0.33 eV. Unaveraged, it is under 0.002, as in a gap or a very light band, from about +0.13 to +0.83 eV.", "The remaining notes are on the crystal's structure and ground state.", "One compound that might be among its lowest competing phases, Eu₄Mo₄O₁₁ (from the Materials Project, space group Pbam, with 76 atoms in its primitive cell), went uncalculated, so the energy above the hull may be too low.", "Its Eu has a moment of about 6 μB, which marks it as trivalent, or nearly so. The real trivalent ion has no moment in its ground state, since its orbital moment, which is left out here, cancels its spin. r²SCAN+U also puts its one empty majority-spin 4f level at or just above the Fermi level, which closes any real gap or makes it far too narrow.", "The electrons with a U may settle in several states, and this is the lowest that a search found in this cell.", "r²SCAN puts europium's filled 4f states too high, which often closes a gap. In that functional the crystal's electrons nearly fill whole bands, so the real one may well be a semiconductor."]}, "run_times": {"this_property": ["Our DFT code, r²SCAN+U single point with density of states (20 atoms, 245 k-points, 1,296-point k-mesh for the density of states, spin-polarised): 10 min on 16 vCPUs (Intel Xeon)."]}}